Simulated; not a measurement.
{"formula": "Ca3Ru2Ge7", "space_group": "Cmmm", "property": "plasma frequency and Fermi velocity", "method": {"name": "r²SCAN", "program": "The DFT code and BoltzTraP2 26.3.1", "known_error": "In our tests on 28 metals, its plasma frequencies missed the measured ones by 13% in the median and were mostly too high, most of all in the magnets Fe and FeSn, at 1.7 and 2.6 times the measured."}, "notes": ["BoltzTraP2 interpolated the bands from 1076 irreducible k-points. The sums over the Fermi surface are at 300 K, without spin–orbit coupling. The plasma frequency is Drude's, unscreened. All electrons are taken to have one mean free path λ, which isn't calculated. Correlations that make electrons heavier are left out."], "values": {"plasma_frequency_eV": 4.02, "rms_fermi_velocity_1e5_m_per_s": 5.55, "resistivity_times_mean_free_path_1e-16_ohm_m2": 17.7, "lowest_plasma_frequency_eV": 2.38, "highest_plasma_frequency_eV": 4.8, "resistivity_times_mean_free_path_along_best_axis_1e-16_ohm_m2": 12.2, "resistivity_times_mean_free_path_along_worst_axis_1e-16_ohm_m2": 45.8}, "structure": {"cell": {"a": 4.191, "b": 25.752, "c": 4.438}, "sites": [["Ca", "2a", 0, 0, 0], ["Ca", "4j", 0, 0.3177, 0.5], ["Ru", "4i", 0, 0.1267, 0], ["Ge", "2c", 0.5, 0, 0.5], ["Ge", "4i", 0, 0.2205, 0], ["Ge", "4i", 0, 0.4184, 0], ["Ge", "4j", 0, 0.0857, 0.5]], "relaxed_in": "r²SCAN", "starting_structure": "a calculated one from the Alexandria database"}, "ground_state": {"method": "r²SCAN", "program": "dft", "energy_above_hull_meV_per_atom": 103, "magnetic_order": "none"}, "notes_on_the_results": {"notes": ["The plasma frequency is 4.80 eV along a, 4.46 along c and 2.38 along b, with a root mean square of 4.02. On their own k-mesh, these sums have 0.40 states per eV and atom at the Fermi level.", "The resistivity times λ is 12.2 × 10⁻¹⁶ Ω m² along a, 15.3 along c and 45.8 along b, with a harmonic mean of 17.7."]}, "run_times": {"this_property": ["r²SCAN single point with band energies, 7 runs (12 atoms, 200 k-points): from 19 s (bands at 85 k-points) to 81 s (bands at 1,076 k-points) on 16 vCPUs (Intel Xeon), summing to 4.5 min.", "BoltzTraP2, band interpolation and Boltzmann transport, 4 runs (12 atoms, 7 bands): from 5 s (85 irreducible k-points) to 14 s (1,076 irreducible k-points) on 4 vCPUs (Intel Xeon), summing to 30 s.", "Together these used 73 vCPU-minutes."]}}